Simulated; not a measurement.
{"formula": "Cu2SiTe2Se", "space_group": "Cmc2_1", "property": "Seebeck coefficient against doping and temperature", "of": {"carriers": "holes"}, "method": {"name": "Boltzmann equation at a constant relaxation time, on HSE06's bands with spin–orbit coupling, as our own script fitted them to its levels and r²SCAN's", "program": "The DFT code and BoltzTraP2 26.3.1", "known_error": "In our tests on 16 doped crystals with gaps under 1 eV in r²SCAN, it missed 66 measured coefficients by 20 μV/K in the median, and nine in ten by under 70."}, "notes": ["BoltzTraP2 interpolated the bands from 318 k-points that symmetry leaves distinct, and misses further points near the edges by about 2 meV.", "Each mass is that of one parabolic band with as many holes and the same conductivity or Seebeck coefficient. Those are of the holes alone, and count the undoped crystal's own among them.", "The values without an axis are for grains of all orientations side by side.", "While one sign of carrier conducts, the coefficient depends on how the relaxation time changes with energy, and not on its length. The second set of values has scattering in proportion to the density of states, which in doped crystals missed measurements by more, nearly always falling short, and sometimes had the wrong sign.", "The highest power factor is sought among the dopings of 10¹⁷ to 10²¹ per cm³ that give the coefficient the carriers' own sign, and leave the Fermi level within 0.5 eV of the gap.", "Doping only moves the Fermi level in the static crystal's bands, which is crude at 10²¹ per cm³. Phonon drag and polarons are left out, and whether the crystal can be so doped or so heated isn't calculated.", "The remaining notes are on the crystal's structure and ground state.", "r²SCAN puts Cu's and Ag's filled d levels too high, so such a compound's gap is typically 0.6 to 1.1 eV too narrow, and can close."], "caution": "Some of these results are doubtful; see the notes after them.", "structure": {"cell": {"a": 12.328, "b": 7.022, "c": 6.695}, "sites": [["Cu", "8b", 0.1559, 0.1746, 0], ["Si", "4a", 0, 0.3454, 0.4967], ["Te", "8b", 0.1651, 0.1727, 0.3803], ["Se", "4a", 0, 0.34, 0.8654]], "relaxed_in": "r²SCAN", "starting_structure": "a calculated one from the Alexandria database"}, "values": {"net_doping_per_cm3": [1e+18, 1e+19, 1e+20, 1e+21], "seebeck_coefficient_microvolt_per_K": {"300 K": [535, 342, 176, 49], "600 K": [647, 450, 258, 90], "900 K": [373, 494, 304, 121]}, "seebeck_coefficient_with_scattering_by_density_of_states_microvolt_per_K": {"300 K": [410, 222, 89, 46], "600 K": [559, 364, 189, 72], "900 K": [252, 430, 249, 90]}, "seebeck_coefficient_by_axis_microvolt_per_K": {"a": {"300 K": [527, 336, 170, 40], "600 K": [634, 437, 245, 77], "900 K": [305, 478, 290, 111]}, "b": {"300 K": [531, 338, 170, 54], "600 K": [645, 448, 257, 96], "900 K": [406, 495, 305, 122]}, "c": {"300 K": [543, 351, 185, 50], "600 K": [655, 458, 266, 91], "900 K": [380, 500, 310, 125]}}, "conductivity_over_relaxation_time_1e18_per_ohm_m_s": {"300 K": [0.039, 0.38, 3.5, 26], "600 K": [0.031, 0.31, 3.0, 25], "900 K": [0.043, 0.28, 2.7, 24]}, "conductivity_over_relaxation_time_by_axis_1e18_per_ohm_m_s": {"a": {"300 K": [0.027, 0.26, 2.3, 15], "600 K": [0.02, 0.2, 1.9, 14], "900 K": [0.027, 0.17, 1.6, 13]}, "b": {"300 K": [0.042, 0.41, 3.7, 26], "600 K": [0.033, 0.33, 3.1, 27], "900 K": [0.043, 0.29, 2.8, 25]}, "c": {"300 K": [0.047, 0.47, 4.4, 37], "600 K": [0.041, 0.41, 4.0, 36], "900 K": [0.058, 0.38, 3.7, 34]}}, "undoped_seebeck_coefficient_microvolt_per_K": {"600 K": -219, "900 K": -129}, "undoped_seebeck_coefficient_with_scattering_by_density_of_states_microvolt_per_K": {"600 K": -357, "900 K": -219}, "undoped_seebeck_coefficient_by_axis_microvolt_per_K": {"a": {"600 K": -319, "900 K": -206}, "b": {"600 K": -148, "900 K": -78}, "c": {"600 K": -215, "900 K": -126}}, "undoped_conductivity_over_relaxation_time_1e18_per_ohm_m_s": {"600 K": 0.0009, "900 K": 0.035}, "undoped_conductivity_over_relaxation_time_by_axis_1e18_per_ohm_m_s": {"a": {"600 K": 0.00066, "900 K": 0.024}, "b": {"600 K": 0.00086, "900 K": 0.034}, "c": {"600 K": 0.0012, "900 K": 0.048}}, "undoped_carriers_of_each_sign_per_cm3": {"600 K": 1.1e+16, "900 K": 5.1e+17}, "fermi_level_below_the_valence_band_top_eV": {"300 K": [-0.08, -0.02, 0.05, 0.2], "600 K": [-0.25, -0.13, 0.0, 0.2], "900 K": [-0.41, -0.25, -0.07, 0.18]}, "conductivity_mass_in_electron_masses": {"300 K": [0.73, 0.74, 0.82, 1.1], "600 K": [0.9, 0.91, 0.94, 1.1], "900 K": [1.0, 1.0, 1.0, 1.2]}, "seebeck_mass_in_electron_masses": {"300 K": [1.4, 1.4, 1.7, 1.7], "600 K": [1.7, 1.7, 1.7, 1.6], "900 K": [1.6, 1.6, 1.6, 1.5]}, "highest_power_factor_over_relaxation_time_1e10_W_per_m_K2_s": {"300 K": 12, "600 K": 26, "900 K": 39}, "doping_at_that_power_factor_per_cm3": {"300 K": 2e+20, "600 K": 4e+20, "900 K": 5e+20}, "seebeck_coefficient_at_that_power_factor_microvolt_per_K": {"300 K": 133, "600 K": 158, "900 K": 167}, "gap_of_these_bands_eV": 0.94}, "ground_state": {"method": "r²SCAN", "program": "dft", "energy_above_hull_meV_per_atom": 65, "magnetic_order": "none"}, "notes_on_the_results": {"notes": ["The bands are r²SCAN's, corrected by a fit to HSE06's own levels at 50 k-points. Near the edges the fit misses a point that is left out of it by about 10 meV, on average.", "The bands have a gap of 0.94 eV, against a gap of 0.48 eV in r²SCAN with spin–orbit coupling.", "Within 0.3 eV of their top, the valence bands have maxima at Γ (one valley) and at a point near k = (1, 0.27, 0) (2 valleys, 0.04 eV lower). Here k is in the reciprocal axes of the conventional cell. Valleys with a barrier of under 15 meV between them count as one.", "The undoped crystal's own electrons and holes change the coefficient by 10 μV/K or more up to 10¹⁸ per cm³ at 900 K, and the second set's often at heavier doping and lower temperature too. Those values hang on the gap, and on giving electrons and holes the same relaxation time.", "The undoped values hang on the gap, and the coefficient above all on the assumption that electrons and holes have the same relaxation time. At 600 K they hold only for a perfect crystal, since a real one's defects can outnumber so few carriers. At 300 K the gap is too wide for the sums to give them."]}, "run_times": {"this_property": ["r²SCAN+SOC single point with band energies, 9 runs (12 atoms, 72 k-points): from 24 s (bands at 8 k-points) to 80 s (bands at 72 k-points) on 16 vCPUs (AMD EPYC), summing to 7.0 min.", "Gaussian-process model of a hybrid's correction to the bands, 4 runs: 2 s each on 4 vCPUs (AMD EPYC), summing to 8 s.", "HSE06+SOC single point with band energies, 7 runs (12 atoms, 3×3×3 k-mesh, bands at 6 k-points, light settings): 1.9 to 2.1 min each on 32 vCPUs (AMD EPYC), summing to 14 min.", "BoltzTraP2, band interpolation and Boltzmann transport (12 atoms, 16 bands, 318 irreducible k-points): 11 s on 4 vCPUs (AMD EPYC).", "BoltzTraP2, band interpolation and search for valleys (12 atoms, 16 bands, 318 irreducible k-points): 7 s on 4 vCPUs (AMD EPYC).", "Together these used 9.4 vCPU-hours."]}}